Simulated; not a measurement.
{"formula": "AgCmTe2", "space_group": "P-42_1m", "property": "band gap", "method": {"name": "HSE06, without phonons or spin–orbit coupling, but for the values that name the coupling", "program": "dft", "known_error": "We have no test on such magnets, and in our tests on four magnetic dioxides of actinides HSE06 missed the measured gap by 0.3 eV on average."}, "notes": ["Whether the gap is direct is judged in the zone of the magnetic cell, which is twice as large as the crystal's primitive cell and folds its bands.", "That is with the moments along c, and is only an estimate, since a magnet's band edges may be other states in the two methods.", "The remaining notes are on the crystal's structure and ground state.", "Nearly all the compounds of Cm from which the hull is built are copies of like elements' compounds, so a missing competing phase is likelier than usual.", "r²SCAN+rVV10 can choose the wrong magnetic order, or give one to a crystal that really has none."], "caution": "The crystal's structure or ground state is in some doubt; see the notes after the results.", "values": {"band_gap_eV": 1.54, "gap_type": "indirect", "least_direct_gap_eV": 1.57, "band_gap_with_spin_orbit_eV": 1.45}, "structure": {"cell": {"a": 7.184, "c": 4.706}, "sites": [["Ag", "2a", 0, 0, 0], ["Cm", "2c", 0, 0.5, 0.1997], ["Te", "4e", 0.2028, 0.7028, 0.7146]], "relaxed_in": "r²SCAN+rVV10", "starting_structure": "a calculated one, made by putting other elements into a structure from the Materials Project or the Crystallography Open Database, with its cell estimated from like compounds, by learned potentials and a fit to DFT's volumes"}, "ground_state": {"method": "r²SCAN+rVV10", "program": "dft", "energy_above_hull_meV_per_atom": 12, "band_gap_eV": 1.19, "band_gap_with_spin_orbit_eV": 1.1, "magnetic_order": "antiferromagnetic"}, "notes_on_the_results": {"notes": ["The gap with spin–orbit coupling is HSE06's, less the 0.09 eV that the coupling takes from the gap in r²SCAN+rVV10 on this structure.", "The remaining notes are on the crystal's structure and ground state.", "Another structure of this formula, one built by analogy with a form of NdAgTe₂, in space group Pnma, lies 8 meV per atom below the crystal."]}, "run_times": {"this_property": ["HSE06 single point with band energies (16 atoms, 3×3×3 k-mesh, bands at 6 k-points, spin-polarised): 7.7 min on 32 vCPUs (Intel Xeon).", "PBEsol+U single point (16 atoms, 2×2×2 k-mesh, spin-polarised): 35 s on 4 vCPUs (Intel Xeon).", "HSE06 single point (16 atoms, 3×3×3 k-mesh, spin-polarised): 7.6 min on 16 vCPUs (AMD EPYC).", "Together these used 6.2 vCPU-hours."]}}